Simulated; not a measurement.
{"formula": "Ba2Pd3ZnGe4", "space_group": "P-4m2", "property": "plasma frequency and Fermi velocity", "method": {"name": "r²SCAN", "program": "The DFT code and BoltzTraP2 26.3.1", "known_error": "In our tests on 28 metals, its plasma frequencies missed the measured ones by 13% in the median and were mostly too high, most of all in the magnets Fe and FeSn, at 1.7 and 2.6 times the measured."}, "notes": ["BoltzTraP2 interpolated the bands from 654 irreducible k-points. The sums over the Fermi surface are at 300 K, without spin–orbit coupling. The plasma frequency is Drude's, unscreened. All electrons are taken to have one mean free path λ, which isn't calculated. Correlations that make electrons heavier are left out."], "values": {"plasma_frequency_eV": 4.41, "rms_fermi_velocity_1e5_m_per_s": 5.62, "resistivity_times_mean_free_path_1e-16_ohm_m2": 14.9, "lowest_plasma_frequency_eV": 2.98, "highest_plasma_frequency_eV": 4.97, "resistivity_times_mean_free_path_along_best_axis_1e-16_ohm_m2": 11.8, "resistivity_times_mean_free_path_along_worst_axis_1e-16_ohm_m2": 31.5}, "structure": {"cell": {"a": 4.499, "c": 10.459}, "sites": [["Ba", "2g", 0, 0.5, 0.2507], ["Pd", "1a", 0, 0, 0], ["Pd", "2g", 0, 0.5, 0.6198], ["Zn", "1b", 0.5, 0.5, 0], ["Ge", "1c", 0.5, 0.5, 0.5], ["Ge", "1d", 0, 0, 0.5], ["Ge", "2g", 0, 0.5, 0.8739]], "relaxed_in": "r²SCAN", "starting_structure": "a calculated one from the Alexandria database"}, "ground_state": {"method": "r²SCAN", "program": "dft", "energy_above_hull_meV_per_atom": 61, "magnetic_order": "none"}, "notes_on_the_results": {"notes": ["The plasma frequency is 4.97 eV in the ab plane and 2.98 along c, with a root mean square of 4.41. On their own k-mesh, these sums have 0.50 states per eV and atom at the Fermi level.", "The resistivity times λ is 11.8 × 10⁻¹⁶ Ω m² in the ab plane and 31.5 along c, with a harmonic mean of 14.9."]}, "run_times": {"this_property": ["r²SCAN single point with band energies (10 atoms, 216 k-points, bands at 50 k-points): 46 s on 4 vCPUs (Intel Xeon).", "r²SCAN single point with band energies, 6 runs (10 atoms, 216 k-points): from 17 s (bands at 105 k-points) to 38 s (bands at 320 k-points) on 16 vCPUs, summing to 2.4 min.", "BoltzTraP2, band interpolation and Boltzmann transport, 4 runs (10 atoms, 6 bands): from 4 s (50 irreducible k-points) to 7 s (654 irreducible k-points) on 4 vCPUs (Intel Xeon), summing to 23 s.", "Together these used 43 vCPU-minutes."]}}